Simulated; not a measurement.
{"formula": "MnSn3(PO4)4", "space_group": "Pm", "property": "altermagnetism and spin splitting", "method": {"name": "r²SCAN+U (U = 1.7 eV on Mn)", "program": "dft", "known_error": "Its classing of a given order agreed with a second analysis for all 137 antiferromagnets in our tests, so it is as sure as the calculated order and structure."}, "notes": ["The values leave out spin–orbit coupling.", "The remaining notes are on the crystal's structure and ground state.", "In our tests on oxides of divalent Mn or Ni, the gap in r²SCAN with a U was mostly too narrow, by up to 1.8 eV.", "r²SCAN+U can choose the wrong magnetic order, or give one to a crystal that really has none."], "structure": {"cell": {"a": 5.027, "b": 6.075, "c": 10.253, "beta": 89.97}, "sites": [["Mn", "1a", 0.0213, 0, -0.0004], ["Sn", "1a", 0.3587, 0, 0.4864], ["Sn", "1b", 0.5253, 0.5, 0.0615], ["Sn", "1b", 0.8657, 0.5, 0.5604], ["P", "1a", 0.5523, 0, 0.1876], ["P", "1a", 0.7713, 0, 0.6761], ["P", "1b", 0.0967, 0.5, 0.8861], ["P", "1b", 0.3445, 0.5, 0.3522], ["O", "1a", 0.0462, 0, 0.6095], ["O", "1a", 0.2576, 0, 0.1679], ["O", "1a", 0.6222, 0, 0.3351], ["O", "1a", 0.7992, 0, 0.8209], ["O", "1b", 0.1446, 0.5, 0.7433], ["O", "1b", 0.2606, 0.5, 0.208], ["O", "1b", 0.6413, 0.5, 0.3644], ["O", "1b", 0.7955, 0.5, 0.9175], ["O", "2c", 0.24, 0.3037, 0.9573], ["O", "2c", 0.2113, 0.2967, 0.42], ["O", "2c", 0.5975, 0.192, 0.616], ["O", "2c", 0.6952, 0.2004, 0.1195]], "relaxed_in": "r²SCAN+U (U = 1.7 eV on Mn)", "starting_structure": "a calculated one from the Alexandria database"}, "values": {"is_altermagnet": false, "largest_spin_moment_within_a_sphere_μB": 4.22}, "ground_state": {"method": "r²SCAN+U", "program": "dft", "energy_above_hull_meV_per_atom": 100, "magnetic_order": "antiferromagnetic"}, "notes_on_the_results": {"notes": ["In the calculated order, spins are opposed in all of the Mn–Mn pairs at 5.03 Å and in all at 6.08 Å. The real crystal's pattern can be another.", "It isn't an altermagnet, since a translation takes one spin's atoms to the other's, which makes the two spins' bands the same at every k-point. None of the orders that were searched is one."]}}